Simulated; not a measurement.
{"formula": "Zr2FeCu", "space_group": "Fm-3m", "property": "magnetic ordering temperature, exchange couplings and magnons", "method": {"name": "r²SCAN linear response, with a classical Monte Carlo", "program": "The DFT code and UppASD 6.0.2"}, "notes": ["The spins are turned slightly, with all the electrons free to relax, and the energy is mapped on E = −Σ J e·e over pairs of unit vectors, so a positive J favours parallel spins.", "The Curie–Weiss temperature is much rougher than an ordering temperature, and can have the wrong sign where couplings compete.", "A coupling's neighbours are the number of such pairs that an atom of its first site has, on average.", "The remaining notes are on the crystal's structure and ground state.", "r²SCAN puts the magnetic metals Cr, Fe and Co too low in energy beside many of their compounds, so one that has been made can seem unstable, most of all where that element is among its competing phases.", "r²SCAN can give a metal moments that are too large, or that the real one lacks, and can choose the wrong order."], "caution": "Some of these results are doubtful; see the notes after them.", "values": {"curie_temperature_K": 455, "mean_field_temperature_K": 560, "curie_weiss_temperature_K": 560, "model_keeps_the_order": true, "magnon_bandwidth_meV": 250, "mean_spins_by_hirshfeld_partitioning_μB": {"Fe": 1.65}, "chief_couplings": [{"pair": "Fe–Fe", "distance_Å": 4.58, "neighbours": 12, "J_meV": 8.8}, {"pair": "Fe–Fe", "distance_Å": 6.47, "neighbours": 6, "J_meV": 9.5}, {"pair": "Fe–Fe", "distance_Å": 7.93, "neighbours": 24, "J_meV": -0.18}, {"pair": "Fe–Fe", "distance_Å": 9.15, "neighbours": 12, "J_meV": -0.6}, {"pair": "Fe–Fe", "distance_Å": 12.11, "neighbours": 48, "J_meV": -0.18}]}, "structure": {"cell": {"a": 6.472}, "sites": [["Zr", "8c", 0.25, 0.25, 0.25], ["Fe", "4a", 0, 0, 0], ["Cu", "4b", 0.5, 0.5, 0.5]], "relaxed_in": "r²SCAN", "starting_structure": "a calculated one from the Alexandria database"}, "ground_state": {"method": "r²SCAN", "program": "dft", "energy_above_hull_meV_per_atom": 89, "magnetic_order": "ferrimagnetic"}, "notes_on_the_results": {"notes": ["In this calculation it is a metal. The moments on Zr (0.59 μB) and Cu (0.15 μB) count as induced, and not as spins. Induced moments are by Hirshfeld's partitioning. The spins of Fe are given the atoms' own moments, by Hirshfeld's partitioning, since the DFT code's figure for the moment that turns with each is much smaller, or of the other sign. The magnons depend on that choice, and are rough.", "All of one atom's couplings add up to: Fe +145 meV. The model fades them out between 12 and 24 Å, and each sum is of the faded ones, though the chief couplings are given whole.", "In the model this order is stable against every small turn, so no spiral, canting or other order lies lower.", "The magnons are from linear spin-wave theory without anisotropy, and the stiffness D of ħω = Dq² is 3120 meV Å². That is an exchange stiffness A of 5.9 pJ/m. The stiffness is for the crystal's own net moment, which is 0.19 times the sum of the model's spins. With the two so far apart, neither stiffness is given as a value. The higher magnons would be broadened by the electrons' spin flips.", "The response is on a k-mesh of 1,331 points, with a smearing of 0.1 eV.", "A metal's distant couplings converge slowly. In our test on 142 metals of up to 16 atoms, by the force theorem, a k-mesh 1.5 times as fine, with the couplings faded out by 36 Å, changed the mean-field temperature by a median 1%. It changed those stiffnesses and magnon speeds that we would give as values by a median 3%, and one in ten by over 14%, and it reversed the order's stability against small turns in 9 of the metals."]}, "run_times": {"this_property": ["r²SCAN single point (4 atoms, 6×6×6 k-mesh, spin-polarised, light settings): 8 s on 4 vCPUs (Intel Xeon).", "r²SCAN single point with exchange couplings (4 atoms, 11×11×11 k-mesh, spin-polarised): 4.0 min on 4 vCPUs (Intel Xeon).", "UppASD, classical Heisenberg Monte Carlo temperature scan with the model's ground state and spin waves (1 spin and 443 couplings per cell, supercells of some thousands of spins): 7.2 min on 2 vCPUs (AMD EPYC).", "Together these used 31 vCPU-minutes."]}}